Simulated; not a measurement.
{"subject": "Diffusion of one Ge adatom on bare ZrN(100)", "series": ["Adatoms on bare ZrN(100), in which the adatom changes", "Ge adatoms on bare faces of compounds and semiconductors, in which the substrate changes"], "substrate": "The cell has Zr₃₆N₃₆ and one adatom, in 9.71 × 9.71 Å at 90°, and is 22.4 Å high. The slab was cut from the bulk crystal, with 4 atomic layers. The lowest 2 are held at the bulk's places. Its lattice constants are r²SCAN+rVV10's. The clean slab was relaxed in each semilocal method, also from one random shake, which found nothing lower by over 0.02 eV.", "method": {"r²SCAN+rVV10": "Plane-wave PAW in the DFT code, with a cutoff of 510 eV (the middle of a smooth one), 3 × 3 k-points centred on Γ, Gaussian smearing of 0.15 eV extrapolated to zero, and a dipole correction. Sites and saddles were run without spin, unless a test of each found a lower magnetic state. Each site and saddle is converged to 0.03 eV/Å on DFT's own forces, and each saddle's DFT curvature along its path is negative or nearly zero, unless a doubt says otherwise. Forces had an SCF tolerance of 1e-6 eV an atom, which is looser than the default. Each energy had the default, and the program's search for lower electronic states.", "rev-vdW-DF2": "Converged in the same way in the same cell, with a cutoff of 510 eV. Its points began at r²SCAN+rVV10's, and it had no search of its own for other sites or paths.", "RPBE": "Converged in the same way in the same cell, with a cutoff of 510 eV. Its points began at r²SCAN+rVV10's, and it had no search of its own for other sites or paths.", "search": "The learned potential PET-MAD-S v1.6.0, corrected to this case's 12 r²SCAN+rVV10 points, proposed the structures. From 6 unlike places it found 1 site and traced 1 path between sites. Exchange with the surface's atoms isn't covered. Every energy here is DFT's, but which sites a saddle joins, and the stability of each point in other directions, rest on that corrected potential.", "left_out": "The energies have no zero-point or thermal part, and no spin–orbit coupling. The cell is neutral, and the surface has no defects but those named."}, "known_errors": ["Against 87 measured barriers on flat faces, mostly of metals, r²SCAN+rVV10's median error is 26% (0.08 eV), more often too high than too low, which misses our mark of 20%. Between cases that share an adatom or a substrate and differ by over 0.1 eV, it has the right order in 169 of 186 pairs, with a mean error of 47% of the mean difference. The measurements have errors too, and those of different laboratories sometimes differ severalfold. Only 9 of them aren't on metals (Ge(001), Si(001), TiO2(110), graphene), and there the median error is 31% (0.09 eV), or 26% in PBEsol.", "Against 26 measured adsorption energies of metal atoms, nearly all on metals, r²SCAN+rVV10's median error is 26% (0.53 eV; always guessing the measured median gives 15%), and it binds too strongly in 21. That misses our mark of 10%.", "A harder search from other starts, begun on another potential, was made for 19 random cases of this sort (4 slower ones, on the less symmetric faces above all, had not ended, and may do worse). It changed 1 of 18 barriers by over 0.03 eV (+0.12 eV), and 3 more had a value in only one of the searches. Rearranged structures are only met by chance, and it met one over 0.1 eV below the usual search's lowest in 4 of those cases. In one its lowest site was 0.1 eV (3%) lower.", "Thicker or wider slabs of this sort weren't tried with an adatom."], "meanings": "An adsorption energy is from the clean slab and the free atom, and is negative where the atom binds. A barrier for hopping is the highest saddle on the lowest route that was found from the adatom's lowest site to a copy of it, less that site's energy. A structure counts as rearranged, and not as a site, if an atom of the slab has left its place, or if the adatom lies over 2 Å below where it would touch the slab from above (by covalent radii).", "doubts": ["Some of these results are doubtful; see the notes after them."], "energies_eV": {"barrier for hopping, in the easiest direction": {"r²SCAN+rVV10": 1.703, "rev-vdW-DF2": 1.421, "RPBE": 1.403}, "adsorption energy": {"r²SCAN+rVV10": -4.518, "rev-vdW-DF2": -4.129, "RPBE": -3.517}}, "agreement_between_methods": ["The barrier for hopping spans 0.300 eV among these 3 methods, or 20% of their mean size.", "The adsorption energy spans 1.001 eV among these 3 methods, or 25% of their mean size.", "They agree on the sign of each energy that more than one of them gives."], "rates_per_second": {"about": "At 25, 100, 250 and 400 °C, for crossing one copy of that saddle from the site that its barrier counts from, by transition-state theory with no tunnelling or recrossing. Every method takes r²SCAN+rVV10's prefactors, which treat the adatom alone, on a held slab, as a quantum harmonic oscillator. The prefactors haven't been checked against measurements, and an error of 0.1 eV in a barrier changes a rate 49-fold at 25 °C and 5.6-fold at 400 °C.", "hopping, in the easiest direction": {"prefactor": "4.3e12, 4.3e12, 4.2e12, 4.2e12 (from vibrations of 3.6, 3.6 and 6.6 THz at the site, and 4.3 and 4.8 THz across the saddle)", "r²SCAN+rVV10": "7.1e-17, 4.3e-11, 1.7e-4, 7.5e-1", "rev-vdW-DF2": "4.1e-12, 2.7e-7, 8.7e-2, 9.7e1", "RPBE": "8.3e-12, 4.8e-7, 1.3e-1, 1.3e2", "fastest_over_slowest": "1.2e5, 1.1e4, 7.8e2, 1.8e2"}}, "routes_in_r²SCAN+rVV10": {"barrier for hopping, in the easiest direction": "Routes of this height span the whole plane. On the corrected potential one of them has 1 move, of 3.2 Å, and advances by (-3.2, 0.0) Å."}, "sites_and_saddles_in_r²SCAN+rVV10": {"lowest site": {"nearest_neighbours_A": "1 N at 1.99, 4 Zr at 2.93", "height_over_the_clean_slab's_outermost_atom_A": 1.76, "most_displaced_atom_of_the_slab": "N, by 0.23 Å", "adatom's_Bader_charge_e": -0.6, "adatom's_Hirshfeld_moment_muB": 0.0, "change_in_the_work_function_eV": 0.87, "atoms_around_the_adatom_A": "Ge 0.00 0.00 0.00; N 0.00 0.00 -1.99; Zr -1.64 1.64 -1.79; Zr 1.64 1.64 -1.79; Zr -1.64 -1.64 -1.79; Zr 1.64 -1.64 -1.79; N 0.00 3.26 -1.82; N -3.26 0.00 -1.82; N 3.26 0.00 -1.82; N 0.00 -3.26 -1.82; Zr 0.00 0.00 -4.10"}, "saddle of the hop": {"energy_over_the_lowest_site_eV": 1.703, "nearest_neighbours_A": "2 Zr at 2.69", "height_over_the_clean_slab's_outermost_atom_A": 2.06, "most_displaced_atom_of_the_slab": "Zr, by 0.11 Å", "adatom's_Bader_charge_e": -0.48, "adatom's_Hirshfeld_moment_muB": 0.0, "change_in_the_work_function_eV": 0.9, "adatom's_rough_share_of_the_motion_along_the_path": 0.87, "atoms_around_the_adatom_A": "Ge 0.00 0.00 0.00; Zr 0.00 -1.68 -2.10; Zr 0.00 1.68 -2.10; N -1.71 0.00 -2.09; N 1.71 0.00 -2.09; N -1.62 3.25 -2.08; N 1.62 3.25 -2.08; N 1.62 -3.25 -2.08; N -1.62 -3.25 -2.08; Zr 3.24 -1.63 -2.19; Zr -3.24 1.63 -2.19; Zr -3.24 -1.63 -2.19; Zr 3.24 1.63 -2.19"}}, "clean_surface": {"work_function_eV": {"r²SCAN+rVV10": 2.27, "rev-vdW-DF2": 2.72, "RPBE": 2.16}, "top_layer's_d_band_centre_from_the_Fermi_level_eV": {"r²SCAN+rVV10": {"Zr": 1.39}}}, "free_atom": {"moment_muB": {"r²SCAN+rVV10": 2.0, "rev-vdW-DF2": 2.0, "RPBE": 2.0}}, "notes_on_the_results": {"doubts": ["For the lowest site, saddle of the hop and clean slab, the program warned in r²SCAN+rVV10 that some electron density remains in the middle of the vacuum.", "For the lowest site, saddle of the hop and clean slab, the program warned in rev-vdW-DF2 that some electron density remains in the middle of the vacuum.", "For the lowest site, saddle of the hop and clean slab, the program warned in RPBE that some electron density remains in the middle of the vacuum."]}, "run_times": ["r²SCAN+rVV10 relaxation of a clean slab (72 atoms): 314 s on 16 vCPUs (AMD EPYC).", "search for sites and paths on the learned potential PET-MAD-S v1.6.0 (73 atoms): 58 s on 8 vCPUs (AMD EPYC).", "r²SCAN+rVV10 single points that steer the search in the DFT code, 2 runs (73 atoms): 10 to 19 s each on one H100.", "search for sites and paths on the learned potential PET-MAD-S v1.6.0, corrected to the DFT points so far, 3 runs (73 atoms): 66 to 337 s each on 8 vCPUs (AMD EPYC, Intel Xeon).", "r²SCAN+rVV10 points that settle a minimum, and its search for lower states, in the DFT code (73 atoms): 43 s on one H100.", "r²SCAN+rVV10 points that settle a saddle, and its search for lower states, in the DFT code (73 atoms): 57 s on one H100.", "r²SCAN+rVV10 single point of a clean slab, with the search for lower states, in the DFT code (72 atoms): 300 s on 16 vCPUs (AMD EPYC).", "r²SCAN+rVV10 states of a free atom in the DFT code (1 atoms): 141 s on 8 vCPUs (AMD EPYC).", "r²SCAN+rVV10 single points for the adatom's vibrations in the DFT code, 2 runs (73 atoms): 20 to 22 s each on one H100.", "rev-vdW-DF2 relaxation of a clean slab, 2 runs (72 atoms): 18 to 188 s each on 16 vCPUs (AMD EPYC).", "rev-vdW-DF2 single point of a clean slab, with the search for lower states, in the DFT code (72 atoms): 168 s on 16 vCPUs (AMD EPYC).", "rev-vdW-DF2 states of a free atom in the DFT code (1 atoms): 90 s on 8 vCPUs (AMD EPYC).", "rev-vdW-DF2 points that settle a minimum, and its search for lower states, in the DFT code (73 atoms): 38 s on one H100.", "rev-vdW-DF2 points that settle a saddle, and its search for lower states, in the DFT code (73 atoms): 38 s on one H100.", "RPBE relaxation of a clean slab, 2 runs (72 atoms): 15 to 161 s each on 16 vCPUs (AMD EPYC).", "RPBE single point of a clean slab, with the search for lower states, in the DFT code (72 atoms): 232 s on 16 vCPUs (AMD EPYC).", "RPBE states of a free atom in the DFT code (1 atoms): 87 s on 8 vCPUs (AMD EPYC 9755).", "RPBE points that settle a minimum, and its search for lower states, in the DFT code (73 atoms): 40 s on one H100.", "RPBE points that settle a saddle, and its search for lower states, in the DFT code (73 atoms): 40 s on one H100."]}